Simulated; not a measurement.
{"formula": "Cs2BaCu2Cl6", "space_group": "C2/m", "property": "relaxed structure and formation energy", "method": {"name": "r²SCAN+rVV10", "program": "dft"}, "notes": ["The hull is built from a list of measured and predicted phases of these elements, in the same method. Most of those were relaxed by a learned potential and then loosely by DFT, which in a few left the potential's cell as it was.", "In our tests the cohesive energies of 22 transition metals missed by 0.4 eV per atom on average, and a compound carries its elements' errors in proportion.", "A label such as Cl1 counts that element's sites, in the structure's order.", "The formation energy is relative to bcc Cs, bcc Ba, fcc Cu and Cl₂ molecules.", "Our list of phases has no other structure of this formula, so none was compared.", "r²SCAN binds monovalent Cu in halides too weakly against divalent Cu and the metal, by 0.3 to 0.5 eV for each Cu atom in our tests against measurement. So it makes the real CuCl, CuBr and CuI unstable, and halides with less Cu too stable.", "r²SCAN+rVV10 puts Cu's and Ag's filled d levels too high, so such a compound's gap is typically 1 to 2 eV too narrow, and can close."], "caution": "Some of these results are doubtful; see the notes after them.", "values": {"formation_energy_eV_per_atom": -1.853, "energy_above_hull_meV_per_atom": 76, "cohesive_energy_eV_per_atom": 3.66, "band_gap_eV": 2.79, "gap_is_direct": false, "least_direct_gap_eV": 2.83, "density_g_per_cm3": 3.54, "volume_Å3_per_atom": 31.68, "magnetic_order": "none", "dimensions_of_bonding": 3, "is_polar": false, "nearest_neighbours_Å": {"Cu–Cl": 2.22, "Ba–Cl": 3.0, "Cs–Cl": 3.44}, "neighbours": {"Cs": "9 Cl at 3.44 to 4.03 Å [1 more Cl at 4.54 Å]", "Ba": "6 Cl (2 at 3.00 and 4 at 3.01 Å) [BaCl₆ octahedron, angles 80 to 100°]", "Cu": "3 Cl (1 at 2.22 and 2 at 2.23 Å) and 1 Cu at 2.64 Å [CuCl₃, with angles of 113 and 120°]", "Cl1": "1 Cu at 2.22 Å, 1 Ba at 3.00 Å and 3 Cs (1 at 3.54 and 2 at 3.88 Å)", "Cl2": "1 Cu at 2.23 Å, 1 Ba at 3.01 Å and 3 Cs (1 at 3.44, 1 at 3.59 and 1 at 4.03 Å)"}, "lowest_mixture_of_other_formulas": [{"formula": "Cs3Cu3Cl8", "space_group": "C2/c", "share_of_atoms": 0.509, "formation_energy_eV_per_atom": -1.496, "structure_is_by_analogy": true}, {"formula": "BaCl2", "space_group": "Pnma", "share_of_atoms": 0.273, "formation_energy_eV_per_atom": -3.03, "structure_is_from": "the Materials Project"}, {"formula": "CsCl", "space_group": "Pm-3m", "share_of_atoms": 0.145, "formation_energy_eV_per_atom": -2.341, "structure_is_from": "the Materials Project"}, {"formula": "Cu", "share_of_atoms": 0.073}], "energy_above_that_mixture_meV_per_atom": 76}, "structure": {"cell": {"a": 13.203, "b": 7.578, "c": 8.048, "beta": 120.04}, "sites": [["Cs", "4i", 0.2281, 0, 0.7119], ["Ba", "2a", 0, 0, 0], ["Cu", "4i", 0.4545, 0, 0.3121], ["Cl", "4i", 0.2608, 0, 0.1763], ["Cl", "8j", 0.0492, 0.2542, 0.3186]], "relaxed_in": "r²SCAN+rVV10", "before_relaxation": {"source": "a calculated one from the Alexandria database", "space_group": "C2/m", "cell": {"a": 13.161, "b": 7.582, "c": 8.835, "beta": 117.8}, "sites": [["Cs", "4i", 0.207, 0, 0.6834], ["Ba", "2a", 0, 0, 0], ["Cu", "4i", 0.4478, 0, 0.2404], ["Cl", "4i", 0.2573, 0, 0.116], ["Cl", "8j", 0.0533, 0.2521, 0.3019]]}}, "notes_on_the_results": {"notes": ["DFT reaches this structure both by itself and after a learned potential has taken the relaxation's first steps. No distortion of lower symmetry was looked for, except any that an order of spins or orbitals brings, so the crystal may be unstable against one.", "The crystal's relaxation moved far from the starting structure.", "Through its 6 Cl, Ba shares corners with 6 Cu. Through its 3 Cl, Cu shares corners with 3 Ba. That count leaves out Cs.", "No moments survive from a start with parallel spins.", "The band gap is indirect, from the zone-boundary point k = (0, 0, 0.5) to Γ. The least direct gap lies at Γ. Here k is in the reciprocal axes of the conventional cell."], "on_the_method": {"known_error": "On compounds with a large volume per atom in our tests, it missed measured formation enthalpies by 0.06 eV per atom and volumes by 1.7% on average. Its competing phases and elements may have used any of our builds. Put on one zero, their energies agreed within 0.13 meV per atom in nine of ten, but about one magnetic run in fifty ended in another state."}}, "run_times": {"relaxation_and_ground_state": ["The learned potential PET-MAD, first guess at the structure, which DFT may not use (11 atoms): 11 s on 4 vCPUs (AMD EPYC).", "r²SCAN+rVV10 single point, 2 runs (11 atoms, 3×3×3 k-mesh, spin-polarised): 10 to 13 s each on 4 vCPUs (AMD EPYC).", "r²SCAN+rVV10 single point (11 atoms, 120 k-points): 11 s on 16 vCPUs (Intel Xeon).", "r²SCAN+rVV10 relaxation, 2 runs (11 atoms, 3×3×3 k-mesh): 7 s (2 steps) and 9 s (5 steps) on 16 vCPUs (Intel Xeon).", "r²SCAN+rVV10 relaxation (11 atoms, 18 k-points, 9 steps): 26 s on 4 vCPUs (Intel Xeon).", "r²SCAN+rVV10 single point with band energies (11 atoms, 3×3×3 k-mesh, bands at 76 k-points): 11 s on 16 vCPUs (Intel Xeon).", "r²SCAN+rVV10 single point with band energies (11 atoms, 3×3×3 k-mesh, bands at 21 k-points): 11 s on 4 vCPUs (AMD EPYC).", "Together these used 15 vCPU-minutes."]}}